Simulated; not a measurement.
{"formula": "BaLa2Mn2O7", "space_group": "I4/mmm", "property": "plasma frequency and Fermi velocity", "method": {"name": "r²SCAN+U (U = 1.7 eV on Mn)", "program": "The DFT code and BoltzTraP2 26.3.1", "known_error": "In our tests on 28 metals, its plasma frequencies missed the measured ones by 13% in the median and were mostly too high, most of all in the magnets Fe and FeSn, at 1.7 and 2.6 times the measured."}, "notes": ["BoltzTraP2 interpolated the bands from 302 irreducible k-points. The sums over the Fermi surface are at 300 K, without spin–orbit coupling. The plasma frequency is Drude's, unscreened. All electrons are taken to have one mean free path λ, which isn't calculated. Correlations that make electrons heavier are left out.", "These figures depend on the U, and this method can leave a real Mott insulator metallic.", "These are the figures of the magnetic order that is given, and can change much with that order.", "The remaining notes are on the crystal's structure and ground state.", "r²SCAN+U can choose the wrong magnetic order, or give one to a crystal that really has none."], "caution": "The crystal's structure or ground state is in some doubt; see the notes after the results.", "values": {"plasma_frequency_eV": 2.23, "rms_fermi_velocity_1e5_m_per_s": 5.63, "resistivity_times_mean_free_path_1e-16_ohm_m2": 57.8, "lowest_plasma_frequency_eV": 0.27, "highest_plasma_frequency_eV": 2.73, "resistivity_times_mean_free_path_along_best_axis_1e-16_ohm_m2": 38.9, "resistivity_times_mean_free_path_along_worst_axis_1e-16_ohm_m2": null, "spin_polarisation_of_current_percent": 100}, "structure": {"cell": {"a": 3.94, "c": 20.73}, "sites": [["Ba", "2a", 0, 0, 0], ["La", "4e", 0, 0, 0.1818], ["Mn", "4e", 0, 0, 0.4022], ["O", "2b", 0, 0, 0.5], ["O", "4e", 0, 0, 0.295], ["O", "8g", 0, 0.5, 0.1055]], "relaxed_in": "r²SCAN+U (U = 1.7 eV on Mn)", "starting_structure": "a guess, made by putting other elements into another crystal's structure, and relaxing or resizing it with learned potentials"}, "ground_state": {"method": "r²SCAN+U", "program": "dft", "energy_above_hull_meV_per_atom": 2, "magnetic_order": "ferromagnetic", "kind_of_order_is_decided_in_this_method": false}, "notes_on_the_results": {"notes": ["The plasma frequency is 2.73 eV in the ab plane and 0.27 along c, with a root mean square of 2.23.", "The resistivity times λ is 38.9 × 10⁻¹⁶ Ω m² in the ab plane and 2600 along c, with a harmonic mean of 57.8. A product of over 999 isn't given as a value, since it is only rough, and the k-mesh's noise can make it far too low.", "The mean plasma frequency is 2.23 eV for the majority spin and 0.00 eV for the minority spin, which add in squares. In these sums the two spins have 0.08 and 0.00 states per eV and atom. With one relaxation time, the current's spin polarisation is 100%, in favour of the majority spin.", "The remaining notes are on the crystal's structure and ground state.", "The magnetic order is undecided, since the lowest states are too close to rank with confidence.", "The Mn ions lie on a symmetry axis and, by a rough count from the net moment, may have their d level partly filled, and no run started from a Jahn–Teller distortion that alternates from ion to ion. So r²SCAN+U could have missed a gap that needs such a distortion, or an order of the orbitals or charges.", "The crystal comes out as a metal with its U, which suits insulators: a U favours moments, and an order of charges or orbitals that would open a gap can be missed."]}, "run_times": {"this_property": ["r²SCAN+U single point with band energies, 5 runs (12 atoms, 784 k-points, spin-polarised): from 20 s (bands at 65 k-points) to 47 s (bands at 320 k-points) on 16 vCPUs (AMD EPYC), summing to 2.6 min.", "BoltzTraP2, band interpolation and Boltzmann transport, 3 runs (12 atoms, 3 bands): from 5 s (65 irreducible k-points) to 5 s (302 irreducible k-points) on 4 vCPUs (Intel Xeon), summing to 15 s.", "Together these used 43 vCPU-minutes."]}}